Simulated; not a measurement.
{"material": "amorphous SiO₂/largely crystalline HfO₂ with an oxide layer of 50% Ge and 50% Ho", "family": "dipole layers between amorphous silica and largely crystalline hafnia", "design": {"dopant": "Ho", "codopant": "Ge", "share": 50}, "added_cations_1e14_per_cm2": {"Ge": 3.63, "Ho": 3.63}, "method": "Learned potentials made this structure. NEP89 quenched the two films, and PET-MAD relaxed them, and then, with every mass set to 25 u, melted the middle of the stack at 5000 K, held it at 3200 K for 4.5 ps, cooled it to 1400 K in 9 ps and then to 100 K, and relaxed it. r²SCAN in our DFT code at 500 eV (PAW, Γ point, dipole correction) then relaxed it for up to 12 steps, towards 0.12 eV/Å. Atoms tagged 0 stayed where the potentials put them, and those tagged 2 moved as one body. The undoped stacks' and crystalline oxides' values were calculated beforehand in our DFT code, with the same PAW files. A threshold shift is the vacuum step of a blank, which is the same stack with a layer of HfO₂, less this stack's. The learned potential is poor for open 4f shells, so it melted Y in place of Ho, and only the DFT relaxation tells the two apart. There Ho is trivalent, with its 4f electrons held in the core, so their levels are left out of the gap.", "check_against_measurements": "This method missed its check: for six elements, differences between mean shifts were 0.32 V off, where 0.25 was allowed and predicting no change gives 0.44. That supports a large change's direction, and not its size. The other quantities are unchecked. No measured shift was compared for Ge. No measured shift was compared for Ho.", "limits": "There is no silicon channel, gate metal or fixed charge, and the layer was put at the interface by hand. The potentials have no explicit long-range electrostatics. PET-MAD's energies favour large dipoles more than r²SCAN's do, so it probably exaggerates differences between layers. The slab's free faces can set its gap. The melt's height is fixed by an assumed volume for each oxide, which the added thickness mostly repeats.", "note": "This is one small glass. Its step scatters from glass to glass by 0.6 to 1.2 V, depending on the layer, so only the mean of many is a prediction. A state's shares are as our DFT code divides it among the atoms, and another division would give other shares.", "caution": "Some of these results are doubtful; see the notes after them.", "zero_of_the_shifts": "The blank only adds HfO₂ to HfO₂, which should shift nothing, yet its vacuum step lies 0.26 ± 0.05 V from that of the stack with no layer, for an unknown cause. So the zero of these shifts is unsure by about that much, and those from the blank were mostly more negative than the measured ones. This layer's mean shift is negative from the blank and positive from the stack with no layer, so the calculation doesn't show which way it moves a threshold.", "threshold_shift_of_all_cells_V": {"mean": -0.225, "standard_error": 0.069, "cells": 126, "mean_from_the_stack_with_no_layer": 0.033}, "r2SCAN": {"vacuum_step_hafnia_less_silica_eV": -1.056, "slab_gap_eV": 4.045, "highest_filled_state_shares": {"O": 0.95, "Si": 0.0, "Hf": 0.01, "Ho": 0.02, "Ge": 0.02}, "lowest_empty_state_shares": {"O": 0.56, "Si": 0.02, "Hf": 0.16, "Ho": 0.14, "Ge": 0.12}, "threshold_shift_V": -0.437, "largest_force_left_eV_per_angstrom": 0.057, "dopants": {"Ge": {"effective_coordination_number": 3.9, "oxygen_bond_angstrom": 1.766, "share_of_its_oxygens_on_Si": 0.14, "share_of_its_oxygens_on_Hf": 0.36}, "Ho": {"effective_coordination_number": 4.68, "oxygen_bond_angstrom": 2.24, "share_of_its_oxygens_on_Si": 0.35, "share_of_its_oxygens_on_Hf": 0.29}}, "Si_O_Si_bridges": 44, "oxygens_on_one_Si": 8, "O_O_bonds": 0}, "HSE06_on_that_structure": {"vacuum_step_hafnia_less_silica_eV": -1.146, "slab_gap_eV": 5.15}, "structure_from_the_learned_potentials": {"cell_angstrom": [10.5, 10.5, 29.0], "elements": "O Si Si O O Si Si O O Si O O Si O O O O O Si O O O O O O O O O Si O O Si O O O Si Si O O O Si O O O Si O O Si O O Si Si Si O Si O O O O Si O O Si Si Si O Si Si O O O O Hf Hf O Hf Hf O O O Hf Hf O O O O O O O O O O Hf O O O Hf Hf Hf O O O O O O Hf O Hf O O O O O O O O O Hf Hf Hf O O O Hf O O O Hf O O Hf Hf Hf O O Hf O O Hf O O Hf O Hf Ho O O O O O Ge Ho O Ge O O O Ge Ho O O O Ge Ho O O", "tags": "1000101111101001001100001010101011101111000010000101110001101010001001101211121122121222121222211212211122211212112222212111111212112122221111221111111111111111111111", "positions_angstrom": [[10.233, 0.09, 9.896], [2.773, 7.508, 6.056], [5.548, 6.995, 6.86], [3.584, 1.217, 7.801], [2.486, 2.223, 10.197], [3.217, 6.475, 8.566], [10.02, 4.944, 10.578], [1.813, 3.455, 12.729], [3.864, 0.049, 10.452], [4.56, 9.976, 11.857], [7.662, 2.665, 9.105], [2.497, 7.604, 7.656], [1.446, 2.609, 11.411], [8.548, 8.969, 5.898], [0.393, 4.509, 6.635], [10.412, 9.025, 12.035], [6.854, 7.806, 7.372], [10.115, 5.268, 8.998], [3.697, 1.38, 9.49], [4.515, 8.364, 11.736], [9.142, 8.653, 8.468], [6.147, 5.694, 6.098], [2.276, 0.732, 5.669], [8.913, 0.657, 7.435], [0.316, 3.552, 10.705], [10.33, 0.14, 5.291], [0.764, 1.196, 11.958], [8.212, 4.478, 7.342], [10.211, 0.055, 11.526], [4.796, 1.503, 5.519], [8.634, 4.639, 11.384], [2.027, 4.667, 6.588], [3.179, 6.591, 10.178], [8.753, 0.44, 12.198], [5.084, 2.16, 9.775], [0.05, 9.358, 8.889], [6.131, 3.278, 9.312], [3.915, 0.012, 13.267], [6.122, 10.449, 11.97], [2.064, 7.718, 12.178], [6.69, 4.342, 6.799], [7.545, 0.778, 5.175], [4.416, 7.71, 5.904], [2.776, 3.269, 6.179], [7.35, 0.79, 11.401], [5.593, 3.934, 7.941], [2.401, 5.958, 5.621], [9.656, 5.201, 7.45], [9.346, 6.672, 6.839], [7.18, 2.361, 11.744], [8.824, 0.057, 5.903], [4.241, 7.498, 16.284], [0.716, 7.779, 11.329], [0.856, 8.254, 9.773], [1.202, 10.078, 5.996], [2.55, 5.073, 8.077], [4.798, 6.534, 8.22], [0.055, 6.277, 11.369], [3.906, 5.929, 12.758], [6.364, 1.635, 5.932], [6.225, 4.404, 10.466], [6.475, 1.238, 7.514], [7.179, 3.991, 11.707], [3.366, 1.736, 6.286], [7.773, 1.135, 8.497], [0.888, 9.844, 7.587], [3.502, 7.073, 11.735], [8.456, 7.984, 7.164], [6.737, 3.186, 5.687], [5.831, 7.238, 16.204], [7.548, 0.286, 9.852], [1.851, 8.677, 5.403], [4.707, 3.379, 19.586], [4.613, 2.15, 23.399], [0.221, 7.309, 15.239], [8.1, 3.383, 19.72], [1.144, 8.489, 19.69], [2.862, 1.002, 23.823], [4.765, 10.07, 18.288], [3.488, 8.674, 15.535], [2.86, 10.068, 22.296], [6.366, 10.066, 22.294], [4.433, 2.563, 14.305], [4.613, 3.403, 21.818], [1.341, 9.903, 18.231], [6.365, 8.694, 23.764], [9.863, 8.692, 23.776], [8.124, 8.655, 21.813], [6.333, 4.633, 15.844], [2.861, 6.254, 23.825], [6.328, 9.634, 20.294], [4.613, 0.679, 22.009], [9.86, 4.813, 22.3], [8.113, 5.931, 22.005], [6.364, 1.001, 23.822], [2.944, 9.82, 20.142], [7.985, 8.569, 19.718], [4.612, 7.401, 23.396], [2.84, 5.934, 18.391], [1.105, 8.655, 21.813], [8.115, 3.405, 21.816], [9.866, 9.842, 20.035], [6.468, 7.308, 19.137], [4.53, 2.088, 17.966], [1.112, 0.682, 22.007], [2.86, 4.814, 22.303], [4.612, 5.928, 22.01], [1.116, 3.239, 19.598], [6.383, 4.463, 20.241], [6.364, 3.443, 23.771], [2.823, 2.062, 19.908], [8.115, 0.682, 22.004], [2.027, 3.816, 15.485], [8.168, 4.721, 18.196], [1.112, 3.404, 21.82], [2.859, 8.694, 23.764], [6.363, 6.253, 23.823], [8.115, 2.149, 23.398], [6.363, 4.815, 22.3], [6.517, 5.911, 17.556], [4.614, 8.653, 21.813], [4.766, 4.982, 18.267], [2.805, 7.249, 19.975], [6.309, 0.845, 17.673], [1.11, 7.245, 17.97], [1.389, 2.005, 17.739], [9.925, 4.607, 20.143], [8.114, 7.401, 23.396], [9.724, 7.328, 19.734], [9.858, 3.441, 23.774], [9.693, 0.448, 18.151], [3.033, 0.699, 18.486], [1.109, 7.402, 23.397], [2.89, 4.55, 20.028], [9.86, 6.249, 23.825], [9.863, 10.063, 22.298], [9.863, 0.998, 23.825], [1.11, 5.93, 22.009], [4.644, 8.552, 19.668], [8.606, 3.129, 14.383], [10.226, 10.276, 16.343], [9.914, 5.908, 18.391], [2.863, 3.444, 23.775], [1.112, 2.148, 23.402], [8.768, 0.67, 15.011], [8.22, 1.464, 17.007], [6.568, 4.569, 13.095], [9.807, 2.149, 19.369], [0.266, 1.957, 14.962], [1.088, 4.71, 18.17], [4.351, 0.916, 14.744], [0.218, 4.024, 14.133], [6.631, 2.093, 19.302], [8.987, 7.431, 15.352], [5.802, 0.575, 15.706], [7.907, 9.896, 18.246], [3.4, 6.077, 16.154], [1.67, 2.174, 15.978], [1.396, 8.802, 16.169], [8.33, 8.928, 14.839], [2.868, 0.819, 15.912], [8.743, 5.781, 14.543], [7.524, 4.476, 14.595], [4.008, 4.61, 14.46], [3.971, 7.655, 17.921], [8.564, 6.906, 17.063]]}, "structure_after_r2SCAN": {"cell_angstrom": [10.5, 10.5, 29.0], "elements": "O Si Si O O Si Si O O Si O O Si O O O O O Si O O O O O O O O O Si O O Si O O O Si Si O O O Si O O O Si O O Si O O Si Si Si O Si O O O O Si O O Si Si Si O Si Si O O O O Hf Hf O Hf Hf O O O Hf Hf O O O O O O O O O O Hf O O O Hf Hf Hf O O O O O O Hf O Hf O O O O O O O O O Hf Hf Hf O O O Hf O O O Hf O O Hf Hf Hf O O Hf O O Hf O O Hf O Hf Ho O O O O O Ge Ho O Ge O O O Ge Ho O O O Ge Ho O O", "tags": "1000101111101001001100001010101011101111000010000101110001101010001001101211121122121222121222211212211122211212112222212111111212112122221111221111111111111111111111", "positions_angstrom": [[10.28, 0.104, 9.876], [2.773, 7.508, 6.056], [5.548, 6.995, 6.86], [3.584, 1.217, 7.801], [2.496, 2.123, 10.124], [3.217, 6.475, 8.566], [10.097, 4.925, 10.562], [1.971, 3.477, 12.55], [3.973, -0.044, 10.306], [4.676, 9.875, 11.688], [7.668, 2.663, 9.087], [2.497, 7.604, 7.656], [1.496, 2.574, 11.327], [8.548, 8.969, 5.898], [0.393, 4.509, 6.635], [10.542, 9.014, 12.019], [6.854, 7.806, 7.372], [10.115, 5.268, 8.998], [3.744, 1.336, 9.45], [4.665, 8.269, 11.545], [9.142, 8.653, 8.468], [6.147, 5.694, 6.098], [2.276, 0.732, 5.669], [8.913, 0.657, 7.435], [0.332, 3.491, 10.646], [10.33, 0.14, 5.291], [0.835, 1.175, 11.945], [8.212, 4.478, 7.342], [10.306, 0.027, 11.492], [4.796, 1.503, 5.519], [8.683, 4.666, 11.297], [2.027, 4.667, 6.588], [3.145, 6.546, 10.16], [8.845, 0.392, 12.16], [5.097, 2.154, 9.78], [0.05, 9.358, 8.889], [6.134, 3.27, 9.306], [3.999, -0.104, 13.07], [6.218, 10.388, 11.901], [2.198, 7.726, 12.152], [6.69, 4.342, 6.799], [7.545, 0.778, 5.175], [4.416, 7.71, 5.904], [2.776, 3.269, 6.179], [7.438, 0.763, 11.38], [5.593, 3.934, 7.941], [2.401, 5.958, 5.621], [9.656, 5.201, 7.45], [9.346, 6.672, 6.839], [7.283, 2.332, 11.699], [8.824, 0.057, 5.903], [4.794, 7.314, 15.861], [0.83, 7.75, 11.311], [0.875, 8.247, 9.756], [1.202, 10.078, 5.996], [2.55, 5.073, 8.077], [4.798, 6.534, 8.22], [0.196, 6.233, 11.363], [4.068, 5.861, 12.623], [6.364, 1.635, 5.932], [6.253, 4.382, 10.467], [6.475, 1.238, 7.514], [7.277, 3.963, 11.644], [3.366, 1.736, 6.286], [7.773, 1.135, 8.497], [0.888, 9.844, 7.587], [3.609, 7.028, 11.666], [8.456, 7.984, 7.164], [6.737, 3.186, 5.687], [6.362, 6.911, 15.781], [7.615, 0.266, 9.832], [1.851, 8.677, 5.403], [5.253, 3.201, 19.105], [5.192, 2.007, 22.883], [0.596, 7.085, 14.954], [8.669, 3.212, 19.206], [1.73, 8.344, 19.205], [3.441, 0.858, 23.308], [5.331, 9.925, 17.8], [4.041, 8.506, 15.134], [3.439, 9.924, 21.78], [6.944, 9.923, 21.778], [4.82, 2.41, 13.866], [5.191, 3.26, 21.302], [1.922, 9.723, 17.715], [6.944, 8.55, 23.248], [10.442, 8.549, 23.26], [8.702, 8.512, 21.297], [6.771, 4.257, 15.731], [3.439, 6.111, 23.309], [6.929, 9.518, 19.771], [5.192, 0.535, 21.493], [10.439, 4.669, 21.784], [8.691, 5.788, 21.489], [6.942, 0.858, 23.306], [3.504, 9.682, 19.639], [8.561, 8.402, 19.177], [5.191, 7.257, 22.88], [3.37, 5.786, 17.949], [1.683, 8.511, 21.297], [8.694, 3.262, 21.3], [10.455, 9.703, 19.516], [6.97, 7.158, 18.77], [5.084, 1.943, 17.478], [1.69, 0.538, 21.491], [3.438, 4.67, 21.787], [5.19, 5.785, 21.494], [1.673, 3.092, 19.136], [6.97, 4.365, 19.678], [6.943, 3.299, 23.255], [3.4, 1.919, 19.415], [8.693, 0.538, 21.488], [2.546, 3.689, 15.209], [8.784, 4.563, 17.678], [1.69, 3.26, 21.304], [3.437, 8.55, 23.248], [6.941, 6.11, 23.307], [8.693, 2.005, 22.882], [6.941, 4.671, 21.784], [7.033, 5.688, 17.277], [5.192, 8.51, 21.297], [5.243, 4.821, 17.85], [3.364, 7.101, 19.522], [6.86, 0.71, 17.229], [1.662, 7.104, 17.512], [1.836, 1.813, 17.369], [10.472, 4.465, 19.654], [8.693, 7.257, 22.88], [10.33, 7.185, 19.346], [10.437, 3.297, 23.258], [10.305, 0.316, 17.698], [3.589, 0.538, 17.995], [1.688, 7.258, 22.881], [3.414, 4.396, 19.568], [10.438, 6.106, 23.309], [10.442, 9.919, 21.782], [10.441, 0.854, 23.309], [1.689, 5.786, 21.493], [5.236, 8.414, 19.186], [9.036, 3.069, 14.017], [10.79, 10.12, 15.858], [10.48, 5.794, 17.978], [3.441, 3.3, 23.259], [1.69, 2.004, 22.886], [9.277, 0.57, 14.654], [8.772, 1.37, 16.601], [6.75, 4.531, 13.069], [10.342, 1.988, 18.96], [0.648, 1.974, 14.746], [1.624, 4.56, 17.708], [4.772, 0.797, 14.407], [0.593, 4.083, 14.068], [7.144, 1.954, 18.865], [9.364, 7.357, 15.127], [6.287, 0.469, 15.262], [8.496, 9.77, 17.753], [3.864, 5.942, 15.773], [2.138, 2.05, 15.622], [1.915, 8.596, 15.712], [8.734, 8.833, 14.55], [3.346, 0.705, 15.608], [9.061, 5.659, 14.452], [7.9, 4.31, 14.433], [4.462, 4.456, 14.184], [4.557, 7.493, 17.488], [9.031, 6.956, 16.893]]}, "notes_on_the_results": {"known_limit": "Where our DFT code holds a lanthanide's 4f shell in the core, it uses pslibrary's PAW files with an added f projector. That projector was set by agreement with VASP, so a repeat in VASP isn't wholly independent. "}, "run_times": ["melt and quench of 2 cells with the learned potential PET-MAD, 64 runs (166 atoms): 2,345 to 5,804 s each on 4 vCPUs (AMD EPYC, Intel Xeon).", "r²SCAN relaxation in our DFT code, 127 runs (166 atoms): 104 to 1,293 s each on 16 vCPUs (AMD EPYC, Intel Xeon).", "HSE06 single point in our DFT code, 4 runs (166 atoms): 643 to 992 s each on 16 vCPUs (AMD EPYC)."]}